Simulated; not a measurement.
{"property": "capture of carriers at a defect's level", "host": "α-Al₂O₃", "formula": "Al2O3", "space_group": "R-3c", "defect": "C on a site of O next to an interstitial H", "symbol": "C_O–H_i", "level": "(+1/0)", "series": ["Capture at the levels of C_O–H_i in α-Al₂O₃", "Capture at the (+1/0) level of C_O in α-Al₂O₃, alone and with a neighbouring defect", "Capture at the (+1/0) level of H_i in α-Al₂O₃, alone and with a neighbouring defect"], "method": "Every value is calculated by DFT, and not measured, in our plane-wave PAW DFT code. Each is under its method's name: the screened hybrid HSE06; DD-r²SCAN, which is r²SCAN with a share of 1/ε∞ = 0.322 of unscreened exact exchange; the middle-range hybrid HISS; or plain r²SCAN, whose gap is too narrow. The cell has 190 sites, on r²SCAN's lattice, with one mean-value k-point and smooth cutoffs centred on 510 eV (HSE06 and HISS) and 540 eV (DD-r²SCAN and r²SCAN). Each charge's start came from a search of many sites, shapes and spins in r²SCAN and HSE06, on an earlier build, or from further HSE06 relaxations that bettered it. HSE06 relaxed those starts. To find two states that a downhill path joins, one charge's structure is then given the other charge and relaxed. Each method relaxed both states at those spins, and followed each along the line through the minima, with closed shells kept unpolarised. Lower electronic states were searched for at both minima's structures, and not at the other points. The points take a looser SCF tolerance than the default, which moved a test's energy by under 0.2 meV. Where the carrier leaves its orbital on the defect, the difference of the two curves is extended as a straight line. Levels have Kumagai and Oba's correction (Phys. Rev. B 89, 195205), and count from that method's own band edges. The ions beyond the cell are added, as a second vibration that a point charge displaces, to the relaxation energies, Huang–Rhys factors, light, barriers and cross-sections. Cross-sections follow Alkauskas, Yan and Van de Walle (Phys. Rev. B 90, 075202), on each method's anharmonic curves. All take HSE06's electron–phonon coupling with the bands within 26 meV of the edge, uncorrected for the cell's charge, and a point charge's Sommerfeld factor at HSE06's harmonic mean mass. That analysis is by our own code. There is no spin–orbit coupling, dispersion term, vibrational entropy or narrowing of the gap by vibrations.", "lab_check": {"result": "This kind missed most of the marks that were set before it was compared with measurements. Only its levels passed. The figures are HSE06's, mostly for Si, Ge and GaN, and no gate oxide or silicon nitride was checked.", "levels": "Passed in HSE06 and DD-r²SCAN, and missed in the other two. 55 of 57 were found, and missed by 0.13 eV on average (10% of the gap), and by up to 0.67. DD-r²SCAN's missed by 0.13, HISS's by 0.18 and r²SCAN's by 0.28. Differences within a host missed by 0.14 eV, which is 90% of their mean size, though those over 0.2 eV had the right sign in 93% of pairs. The only three in oxides (Ga₂O₃ and ZnO) were all about 0.4 eV too shallow (34 to 71% of their depth). HSE06's gaps of GaN and AlN are 8% too narrow, and the other hybrids' 5 to 16% too wide. Oxides' gaps may be further off.", "relaxation_energies": "Missed. 20 were too large by 0.17 eV on average (53% of the measured mean), as an offset and not a factor, and the other hybrids' were larger still. In GaN about 0.07 eV of that comes from how the measured ones are defined. Changes within a host were good to 28%, and those over 0.1 eV had the right sign in 96% of pairs. Ten phonon energies were 37% too low, largely as they leave out the ions beyond the cell.", "light": "Missed. All 16 energies were too low, by 0.45 eV on average (17%; DD-r²SCAN's missed by 12% and HISS's by 11%) and by up to 1.3 in ZnO, though changes over 0.2 eV within a host all had the right sign. Ten widths in GaN were within 11% on average, but their order was unreliable.", "cross_sections": "Missed badly. 30 of 44 got a value. The 16 that release under three times their relaxation energy were off by a median factor of 10, and by up to 10⁵. The other 14 were off by a median factor of about 6,000, and by up to 10¹⁰ or more, nearly all too low, as were all 7 at attractive centres.", "barriers": "Missed. The cross-sections' own had a value for only 11, which missed by 0.02 eV on average, or as much as their size. Of the 16 classical barriers on the curves, 8 were under 0.1 eV, and the rest were 0.12 to 2.3 eV. So a high barrier or a small cross-section here doesn't show that the real capture is slow."}, "known_error": "A random sample, of 69 levels of 25 defects, was repeated in HSE06 in a cell about twice as large, at one k-point. In gaps over 2 eV the levels moved by 0.3% of the gap on average, the relaxation energies by 1.5% of their mean and the barriers by 5% of theirs. In narrower gaps those were 1.3%, 7% and 27%, the last mostly in a few cases. Cross-sections typically moved under twofold, but at worst by over 10⁵ (in Ge). By the later, fuller set of those repeats, about one in nine distances between the minima, and one in seven Huang–Rhys factors, moved by 10% or more. Searching 26 crossings in all coordinates changed their barriers by about 20% of their mean, and lowered 5 by over 0.1 eV. In a small cell, VASP's HSE06 repeated 172 sums of the two relaxation energies to 0.3% of their mean in the wider gaps, and to 0.5% in the narrower. In one more it ended in another electronic state, and was 55% higher. A barrier that rests on an extended curve is rough. Searching 61 defects again, with three times the random moves, found a lower state at 7 of their 183 stable charges (4%).", "definitions": "Q is the mass-weighted distance along the straight line from the higher charge's minimum (x = 0) to the lower's (x = 1). A charge's relaxation energy is its energy at the other's structure above its own minimum. Its phonon energy is from the cell's curvature along Q about that minimum, and its Huang–Rhys factor counts the phonons in its relaxation. A barrier on the curves is the least classical energy at which the two states meet, with the carrier at its band's edge. Tunnelling or a crossing off the line can make a real activation energy far lower, and a repulsive centre's field adds to it. Marcus's is (released − λ)²/4λ, for the mean relaxation energy λ, where the two are within twofold. A capture is inverted if it releases more than the final charge's relaxation energy. Light's energies are vertical ones, between the level and that band's edge. They're given where they lie in the gap and both charges keep the carrier on the defect, and don't show that it glows. A width is at half height, for a Gaussian. It takes one vibration along the line for all those in the cell, and so is narrower than they would give wherever soft and stiff ones both take part. A cross-section is for direct capture by many phonons alone, into one final structure, and is the coefficient over √(3kT/m), with the density-of-states mass. It leaves out capture through excited or hydrogen-like states, other vibrations, Auger capture and light, so a real one can be far larger. The carrier is taken to be in its band, though many oxides trap holes by themselves. A host's atom between the sites, with an empty site beside it, has sometimes just swung aside by about 1 Å, with its bonds whole. A small v is a vacancy.", "notes_with_values_in_HSE06_unless_they_name_another_method": ["Some of these results are doubtful; see the notes after them."], "band_gap_eV": {"HSE06": 8.11, "DD-r²SCAN": 10.15, "HISS": 9.45, "r²SCAN": 7.15}, "level_above_valence_band_eV": {"HSE06": 2.57, "DD-r²SCAN": 3.41, "HISS": 3.11, "r²SCAN": 1.57}, "distance_between_the_minima_u½Å": {"HSE06": 3.72, "DD-r²SCAN": 3.73, "HISS": 3.77, "r²SCAN": 3.55}, "longest_move_of_an_atom_Å": {"HSE06": 0.68, "DD-r²SCAN": 0.68, "HISS": 0.69, "r²SCAN": 0.64}, "part_of_each_relaxation_energy_from_ions_beyond_the_cell_eV": 0.39, "states": [{"charge": 1, "net_spin_μB": 0, "structure_in_HSE06": "One H lies between the sites, with 1 C at 1.08 Å, 4 O at 1.87 to 2.19 Å and 2 Al at 1.89 to 1.90 Å. One C lies 0.45 Å from a 4-fold site of O, with 1 H at 1.08 Å, 1 O at 1.63 Å and 4 Al at 1.99 to 2.24 Å. Those two atoms are 1.08 Å apart. Of the host's other atoms, these have drawn apart: O–Al from 1.97 to 2.81 Å.", "relaxation_energy_eV": {"HSE06": 1.89, "DD-r²SCAN": 2.01, "HISS": 2.08, "r²SCAN": 1.5}, "phonon_energy_meV": {"HSE06": 71, "DD-r²SCAN": 70, "HISS": 74, "r²SCAN": 61}, "Huang_Rhys_factor": {"HSE06": 25.0, "DD-r²SCAN": 27.0, "HISS": 26.0, "r²SCAN": 22.0}}, {"charge": 0, "net_spin_μB": 1, "structure_in_HSE06": "One H lies between the sites, with 1 C at 1.08 Å, 2 Al at 1.85 to 2.11 Å and 2 O at 1.99 to 2.06 Å. One C lies on a 4-fold site of O, with 1 H at 1.08 Å and 4 Al at 1.96 to 2.08 Å. Those two atoms are 1.08 Å apart.", "relaxation_energy_eV": {"HSE06": 4.82, "DD-r²SCAN": 5.19, "HISS": 5.32, "r²SCAN": 4.48}, "phonon_energy_meV": {"HSE06": 61, "DD-r²SCAN": 62, "HISS": 62, "r²SCAN": 61}, "Huang_Rhys_factor": {"HSE06": 76.0, "DD-r²SCAN": 81.0, "HISS": 83.0, "r²SCAN": 70.0}}], "electron_capture": {"reaction": "C_O–H_i(+1) + e⁻ → C_O–H_i(0)", "centre": "attractive", "energy_released_eV": {"HSE06": 5.55, "DD-r²SCAN": 6.74, "HISS": 6.33, "r²SCAN": 5.58}, "barrier_rests_on_an_extended_curve_in": "HSE06, DD-r²SCAN, HISS and r²SCAN", "barrier_on_the_curves_eV": {"HSE06": 0.06}, "emitted_light_eV": {"HSE06": 0.73, "DD-r²SCAN": 1.55, "HISS": 1.01, "r²SCAN": 1.1}, "its_width_at_0_K_eV": {"DD-r²SCAN": 1.1}, "absorbed_light_that_frees_the_carrier_eV": {"HSE06": 7.44, "DD-r²SCAN": 8.75, "HISS": 8.42, "r²SCAN": 7.08}, "doubts_on_the_cross_section": "With the coupling at C_O–H_i(+1) instead, HSE06 gives 4.5e-14 cm². An attractive centre often captures much faster through its hydrogen-like states.", "direct_multiphonon_cross_section_at_300_K_cm²": {"HSE06": 2.2e-17, "DD-r²SCAN": 8.4e-19, "HISS": 8.8e-18, "r²SCAN": 6.9e-18}, "its_range_among_the_hybrids_in_decades": 1.4, "in_HSE06": {"coupling_eV_per_u½Å": 0.0009, "coupling_taken_at": "C_O–H_i(0)", "Sommerfeld_factor_at_300_K": 10.0, "coefficient_at_300_K_cm³_per_s": 4.1e-10, "cross_section_cm²": {"150 K": 4e-17, "450 K": 1.6e-17}, "its_activation_energy_near_300_K_eV": -0.02}}, "hole_capture": {"reaction": "C_O–H_i(0) + h⁺ → C_O–H_i(+1)", "centre": "neutral", "energy_released_eV": {"HSE06": 2.57, "DD-r²SCAN": 3.41, "HISS": 3.11, "r²SCAN": 1.57}, "barrier_on_the_curves_eV": {"DD-r²SCAN": "not found, as the level stops moving", "HISS": "not found, as the level stops moving", "r²SCAN": 0.0}, "emitted_light_eV": {"HSE06": 0.67, "DD-r²SCAN": 1.4, "HISS": 1.03, "r²SCAN": 0.07}, "absorbed_light_that_frees_the_carrier_eV": {"HSE06": 7.39, "DD-r²SCAN": 8.6, "HISS": 8.44, "r²SCAN": 6.05}, "doubts_on_the_cross_section": "With the coupling at C_O–H_i(0) instead, HSE06 gives 2e-18 cm².", "direct_multiphonon_cross_section_at_300_K_cm²": {"HSE06": 2.1e-16, "r²SCAN": 5.6e-15}, "in_HSE06": {"coupling_eV_per_u½Å": 0.012, "coupling_taken_at": "C_O–H_i(+1)", "Sommerfeld_factor_at_300_K": 1.0, "coefficient_at_300_K_cm³_per_s": 1.7e-09, "cross_section_cm²": {"150 K": 2.7e-16, "450 K": 2.1e-16}, "its_activation_energy_near_300_K_eV": 0.0}}, "agreement_between_methods": {"the_level_lies": {"in the gap's lower half": "HSE06, DD-r²SCAN, HISS and r²SCAN"}, "the_lower_barrier_on_the_curves_is": {"the electron's": "HSE06", "the hole's": "r²SCAN"}, "the_electron's_capture_is": {"inverted": "HSE06, DD-r²SCAN, HISS and r²SCAN"}, "the_hole's_capture_is": {"inverted": "HSE06, DD-r²SCAN, HISS and r²SCAN"}, "range_of_λ_among_the_hybrids_as_percent_of_its_mean": 10}, "atoms_in_HSE06": {"orbital_that_takes_the_carrier": "By Löwdin's projections at x = 0.5 and one k-point, which can make like atoms differ, it has 62% on C1 (mostly p) and 16% on O1 (mostly p), and 0% on the half of the atoms that is furthest from the defect.", "bonds_and_near_distances_that_change_most_Å_from_+1_to_0": ["O1–C1 1.630 → 2.697", "O1–Al5 2.809 → 1.993", "Al1–H1 1.887 → 2.107", "Al4–C1 2.239 → 2.026", "Al1–C1 2.108 → 1.966", "Al3–O5 2.165 → 2.042"], "columns": "atom | place at x = 0, in Å from the defect's middle | move to x = 1, in Å | moments at x = 0 and 1, in μB | Bader charges likewise", "nearest_atoms": ["H1 | -0.26 0.47 -0.09 | 0.40 -0.16 -0.14 | 0.00 0.04 | 0.05 0.03", "C1 | 0.26 -0.47 0.09 | -0.26 -0.11 0.31 | 0.00 0.56 | -1.19 -1.70", "O1 | 1.23 -0.45 -1.22 | 0.40 -0.12 -0.54 | 0.00 0.04 | -1.42 -1.71", "O2 | -0.17 2.25 0.44 | 0.00 -0.02 0.00 | 0.00 0.00 | -1.71 -1.72", "Al1 | -1.74 -0.59 -0.57 | 0.01 -0.01 0.04 | 0.00 0.06 | 2.56 2.56", "Al2 | 0.88 0.93 1.37 | -0.04 -0.03 0.02 | 0.00 0.03 | 2.56 2.56", "O3 | -1.02 0.76 -1.86 | 0.07 -0.03 0.03 | 0.00 0.00 | -1.72 -1.72", "Al3 | 0.58 -2.15 -0.94 | 0.11 0.15 -0.01 | 0.00 0.07 | 2.58 2.57", "O4 | -2.35 0.92 0.37 | -0.02 0.01 0.01 | 0.00 0.03 | -1.72 -1.72", "Al4 | 0.83 -1.89 1.72 | -0.05 0.01 0.02 | 0.00 0.02 | 2.58 2.57", "O5 | 2.23 -1.99 0.44 | -0.03 0.05 -0.04 | 0.00 0.04 | -1.71 -1.71", "O6 | -0.67 0.82 2.55 | -0.03 0.03 0.06 | 0.00 0.03 | -1.72 -1.72", "Al5 | 3.25 -0.56 -3.17 | -0.13 0.00 0.09 | 0.00 0.00 | 2.58 2.59"]}, "curves_in_HSE06": {"columns": "x | Q in u½Å | the cell's energy in eV above its own minimum, of C_O–H_i(+1) | of C_O–H_i(0). Brackets mark a point that the curve leaves out, as one charge's electrons are changing their state there or before it, and a dash one that wasn't obtained.", "points": ["-0.40 | -1.49 | 2.683 | –", "-0.32 | -1.20 | 1.463 | –", "-0.23 | -0.87 | 0.630 | –", "-0.17 | -0.65 | 0.308 | (5.605)", "0.00 | 0.00 | 0.000 | 4.425", "0.17 | 0.62 | 0.150 | 3.104", "0.33 | 1.24 | 0.448 | 2.009", "0.50 | 1.86 | 0.755 | 1.181", "0.67 | 2.48 | 1.008 | 0.565", "0.83 | 3.10 | 1.227 | 0.155", "1.00 | 3.72 | 1.497 | 0.000", "1.16 | 4.32 | 1.935 | 0.178", "1.29 | 4.81 | 2.521 | 0.631", "1.42 | 5.29 | 3.418 | 1.441", "1.55 | 5.74 | 4.692 | 2.657"]}, "host_crystal": {"primitive_cell_Å": ["-4.7596 0.0000 0.0000", "2.3798 -4.1219 0.0000", "-2.3798 1.3740 4.3321"], "supercell_matrix": [[-2, -3, -1], [0, 2, -1], [3, 0, -1]], "nearest_image_Å": 12.7, "means_over_directions_in_r²SCAN": {"optical_permittivity": 3.1, "static_permittivity": 10.1, "mean_longitudinal_optical_phonon_meV": 108}, "masses_of_one_band_and_valley_in_HSE06": {"electron": {"density_of_states": 0.38, "harmonic_mean": 0.38}, "hole": {"density_of_states": 2.1, "harmonic_mean": 0.9}}}, "notes_on_the_results": {"notes_with_values_in_HSE06_unless_they_name_another_method": ["At the other charge's structure C_O–H_i(+1) has a lower electronic state than the one whose values are given: by 0.09 eV in HSE06 (net spin 0 μB), 0.24 eV in DD-r²SCAN (net spin 0 μB), 0.14 eV in HISS (net spin 0 μB) and 0.12 eV in r²SCAN (net spin 0 μB).", "In HSE06, DD-r²SCAN, HISS and r²SCAN an atom moves by over 0.6 Å, so one straight vibration describes the change only roughly.", "In DD-r²SCAN and HISS the level stops moving along the line before it reaches the valence band. An excited state, which an extended curve may follow, or other motions could still take it there, so this doesn't show that holes are captured slowly."]}, "run_times": ["HSE06 relaxation and search for lower electronic states in our DFT code, 3 runs (191 atoms): 19 to 33 s each on one H100.", "HSE06 in our DFT code: both charges' relaxations, the points of both curves, and the searches for lower electronic states (191 atoms): 160 s on one H100.", "HSE06 relaxation of the perfect supercell, and band edges in the primitive cell, in our DFT code (190 atoms): 22 s on one H200.", "HSE06 electron–phonon couplings with the band edges in our DFT code (191 atoms): 111 s on one H100.", "DD-r²SCAN in our DFT code: both charges' relaxations, the points of both curves, and the searches for lower electronic states (191 atoms): 312 s on one H100.", "DD-r²SCAN relaxation of the perfect supercell, and band edges in the primitive cell, in our DFT code (190 atoms): 14 s on one H200.", "HISS in our DFT code: both charges' relaxations, the points of both curves, and the searches for lower electronic states (191 atoms): 225 s on one H100.", "HISS relaxation of the perfect supercell, and band edges in the primitive cell, in our DFT code (190 atoms): 28 s on one H200.", "r²SCAN in our DFT code: both charges' relaxations, the points of both curves, and the searches for lower electronic states (191 atoms): 825 s on 32 vCPUs (AMD EPYC 9755).", "r²SCAN relaxation of the perfect supercell, and band edges in the primitive cell, in our DFT code (190 atoms): 12 s on 32 vCPUs (AMD EPYC)."]}